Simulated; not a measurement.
{"material": "amorphous SiO₂/largely crystalline HfO₂ with an oxide layer of 50% Sr and 50% Ti", "family": "dipole layers between amorphous silica and largely crystalline hafnia", "design": {"dopant": "Sr", "codopant": "Ti", "share": 50}, "added_cations_1e14_per_cm2": {"Sr": 3.63, "Ti": 3.63}, "method": "Learned potentials made this structure. NEP89 quenched the two films, and PET-MAD relaxed them, and then, with every mass set to 25 u, melted the middle of the stack at 5000 K, held it at 3200 K for 4.5 ps, cooled it to 1400 K in 9 ps and then to 100 K, and relaxed it. r²SCAN at 500 eV (PAW, Γ point, dipole correction) then relaxed it for up to 12 steps, towards 0.12 eV/Å. Atoms tagged 0 stayed where the potentials put them, and those tagged 2 moved as one body. The undoped stacks' and crystalline oxides' values were calculated beforehand in the DFT code, with the same PAW files. A threshold shift is the vacuum step of a blank, which is the same stack with a layer of HfO₂, less this stack's.", "check_against_measurements": "This method missed its check: for six elements, differences between mean shifts were 0.32 V off, where 0.25 was allowed and predicting no change gives 0.44. That supports a large change's direction, and not its size. The other quantities are unchecked. Measured with Sr alone, in other stacks: the most negative of five caps of unknown dose (Kirsch et al., Applied Physics Letters, 2008), whose shifts were 0.25 to 0.6 V in size (Sivasubramani et al., VLSI Symposium 2007). Measured with Ti alone, in other stacks: about +0.25 V for 1 nm of its oxide (Maeng et al., Applied Physics Letters 96, 082905, 2010).", "limits": "There is no silicon channel, gate metal or fixed charge, and the layer was put at the interface by hand. The potentials have no explicit long-range electrostatics. PET-MAD's energies favour large dipoles more than r²SCAN's do, so it probably exaggerates differences between layers. The slab's free faces can set its gap. The melt's height is fixed by an assumed volume for each oxide, which the added thickness mostly repeats.", "note": "This is one small glass. Its step scatters from glass to glass by 0.6 to 1.2 V, depending on the layer, so only the mean of many is a prediction. A state's shares are as the DFT code divides it among the atoms, and another division would give other shares.", "zero_of_the_shifts": "The blank only adds HfO₂ to HfO₂, which should shift nothing, yet its vacuum step lies 0.26 ± 0.05 V from that of the stack with no layer, for an unknown cause. So the zero of these shifts is unsure by about that much, and those from the blank were mostly more negative than the measured ones.", "threshold_shift_of_all_cells_V": {"mean": -0.597, "standard_error": 0.075, "cells": 128, "mean_from_the_stack_with_no_layer": -0.332}, "r2SCAN": {"vacuum_step_hafnia_less_silica_eV": -1.739, "slab_gap_eV": 2.228, "highest_filled_state_shares": {"O": 0.94, "Si": 0.05, "Hf": 0.0, "Ti": 0.0, "Sr": 0.01}, "lowest_empty_state_shares": {"O": 0.2, "Si": 0.0, "Hf": 0.03, "Ti": 0.77, "Sr": 0.0}, "threshold_shift_V": 0.079, "largest_force_left_eV_per_angstrom": 0.116, "dopants": {"Sr": {"effective_coordination_number": 5.23, "oxygen_bond_angstrom": 2.56, "share_of_its_oxygens_on_Si": 0.37, "share_of_its_oxygens_on_Hf": 0.63}, "Ti": {"effective_coordination_number": 4.5, "oxygen_bond_angstrom": 1.89, "share_of_its_oxygens_on_Si": 0.0, "share_of_its_oxygens_on_Hf": 0.88}}, "Si_O_Si_bridges": 46, "oxygens_on_one_Si": 4, "O_O_bonds": 0}, "structure_from_the_learned_potentials": {"cell_angstrom": [10.5, 10.5, 29.0], "elements": "O O O O O O Si O O O O Si O Si O O O O O O Si Si O O O Si O O Si Si O O Si O O O Si Si O O O Si O Si O Si O O O O O Si Si Si O O Si Si O Si O Si O Si O O O Si O O O Si O Hf Hf O O Hf O Hf Hf O O Hf O O Hf O O O O O Hf Hf Hf O O O O O O Hf O Hf O O O Hf O Hf O Hf Hf Hf O O Hf O O O O O O Hf O O O O O O O O Hf O O O Hf Hf O O Hf Hf O O Ti Sr Ti Ti Sr O O O O O Ti Sr O Sr O O O O O O", "tags": "01110010100100101010101110010100001011001011010001100111001001001101110112221122112222222111111122212222122211122111112121111222112112212122211111111111111111111111", "positions_angstrom": [[5.513, 0.102, 5.563], [9.818, 0.915, 10.041], [1.316, 8.248, 13.937], [6.386, 6.73, 9.995], [1.048, 9.253, 6.326], [4.401, 6.578, 8.451], [4.3, 3.738, 9.687], [0.268, 1.223, 5.522], [6.306, 10.155, 13.027], [9.171, 1.807, 7.508], [7.974, 6.078, 5.394], [4.489, 2.601, 12.446], [6.774, 4.021, 6.372], [9.333, 6.546, 8.135], [8.662, 10.253, 11.96], [2.059, 8.61, 8.64], [9.522, 6.693, 9.733], [5.366, 3.629, 8.454], [0.17, 6.53, 12.376], [2.837, 3.448, 9.013], [5.202, 7.62, 9.343], [8.251, 4.642, 6.172], [4.079, 5.126, 10.555], [8.338, 5.615, 11.649], [5.64, 2.39, 13.504], [6.03, 10.327, 8.577], [4.247, 4.987, 6.409], [6.525, 10.335, 10.187], [10.263, 1.562, 8.66], [2.62, 8.96, 10.131], [8.074, 7.434, 7.581], [4.642, 2.486, 6.154], [9.298, 1.867, 5.888], [9.106, 3.44, 5.45], [0.698, 0.524, 12.288], [2.879, 0.58, 6.062], [7.1, 9.79, 11.713], [1.562, 7.404, 12.575], [4.71, 0.629, 8.036], [7.489, 8.835, 5.467], [1.702, 2.54, 11.081], [4.408, 0.924, 6.446], [1.654, 8.269, 11.222], [2.086, 1.083, 11.659], [7.22, 0.104, 7.523], [4.15, 5.491, 12.149], [5.75, 8.758, 8.34], [9.016, 5.047, 7.561], [2.831, 7.26, 6.506], [3.292, 1.461, 12.724], [2.644, 0.041, 10.529], [1.318, 0.357, 6.442], [1.547, 7.996, 7.233], [1.398, 3.566, 9.882], [2.969, 6.519, 12.655], [0.659, 4.869, 10.577], [7.268, 7.373, 6.147], [4.265, 6.544, 6.829], [7.344, 8.129, 11.846], [5.257, 3.793, 6.841], [1.049, 0.831, 7.979], [6.982, 6.607, 11.499], [5.643, 7.14, 6.187], [7.098, 10.354, 5.911], [4.775, 2.664, 10.834], [4.126, 8.338, 10.341], [0.276, 7.023, 7.515], [9.687, 0.988, 11.698], [5.725, 5.98, 12.393], [0.254, 3.084, 8.896], [8.124, 0.929, 5.25], [9.929, 5.861, 11.072], [3.946, 4.59, 18.182], [0.493, 1.81, 23.32], [0.494, 7.064, 23.318], [5.746, 2.963, 23.741], [5.236, 6.472, 15.433], [5.722, 3.332, 18.329], [9.247, 8.214, 23.742], [9.244, 9.65, 22.214], [2.272, 3.401, 18.247], [9.271, 1.925, 19.819], [2.238, 8.212, 23.744], [7.493, 7.066, 23.323], [7.493, 0.56, 21.733], [3.993, 0.56, 21.731], [2.244, 4.399, 22.221], [5.744, 8.214, 23.75], [9.244, 5.772, 23.691], [5.707, 1.877, 19.817], [5.815, 9.918, 20.061], [9.309, 9.878, 19.985], [5.832, 8.68, 18.426], [0.799, 9.469, 15.517], [7.516, 0.792, 19.593], [0.598, 9.789, 18.004], [7.497, 3.286, 21.926], [3.994, 5.812, 21.736], [0.497, 5.803, 21.738], [2.365, 7.247, 19.664], [0.495, 3.277, 21.929], [3.993, 7.062, 23.322], [5.741, 0.522, 23.688], [2.242, 9.647, 22.213], [0.378, 1.968, 17.925], [0.494, 8.527, 21.92], [2.246, 5.77, 23.692], [5.745, 4.403, 22.217], [7.377, 7.282, 17.815], [3.962, 0.775, 19.591], [9.867, 0.513, 15.418], [5.743, 9.651, 22.219], [9.247, 4.401, 22.22], [7.495, 6.056, 19.623], [5.77, 4.635, 20.019], [9.6, 8.411, 16.142], [0.496, 5.995, 19.619], [7.56, 9.863, 18.083], [2.242, 2.959, 23.749], [0.467, 4.608, 18.134], [3.994, 3.285, 21.932], [3.87, 9.661, 18.372], [2.109, 9.881, 20.069], [4.04, 6.004, 19.62], [4.355, 7.195, 17.857], [9.242, 0.52, 23.686], [3.994, 8.534, 21.933], [0.493, 0.553, 21.735], [7.472, 2.18, 18.05], [9.215, 4.649, 20.028], [7.492, 5.813, 21.738], [1.917, 3.256, 16.231], [0.471, 0.694, 19.607], [9.244, 2.962, 23.746], [5.742, 5.772, 23.691], [4.055, 2.072, 17.893], [7.494, 1.816, 23.316], [9.274, 8.547, 18.205], [7.493, 8.534, 21.932], [2.242, 0.517, 23.685], [3.993, 1.812, 23.317], [9.185, 3.329, 18.294], [2.223, 4.712, 20.057], [2.218, 1.916, 19.691], [6.675, 5.561, 16.318], [10.402, 5.846, 15.955], [0.423, 1.96, 16.058], [2.163, 8.657, 18.444], [3.899, 2.038, 15.374], [9.184, 7.183, 19.749], [0.506, 7.289, 18.056], [7.524, 4.748, 18.044], [3.842, 4.077, 12.892], [5.776, 7.201, 19.893], [4.24, 7.776, 16.143], [7.604, 9.692, 14.998], [8.01, 5.557, 15.237], [7.797, 3.389, 13.868], [2.384, 8.381, 16.459], [9.573, 3.293, 16.146], [1.859, 0.663, 15.628], [5.462, 9.057, 16.316], [9.219, 2.35, 12.341], [5.911, 3.882, 16.296]]}, "structure_after_r2SCAN": {"cell_angstrom": [10.5, 10.5, 29.0], "elements": "O O O O O O Si O O O O Si O Si O O O O O O Si Si O O O Si O O Si Si O O Si O O O Si Si O O O Si O Si O Si O O O O O Si Si Si O O Si Si O Si O Si O Si O O O Si O O O Si O Hf Hf O O Hf O Hf Hf O O Hf O O Hf O O O O O Hf Hf Hf O O O O O O Hf O Hf O O O Hf O Hf O Hf Hf Hf O O Hf O O O O O O Hf O O O O O O O O Hf O O O Hf Hf O O Hf Hf O O Ti Sr Ti Ti Sr O O O O O Ti Sr O Sr O O O O O O", "tags": "01110010100100101010101110010100001011001011010001100111001001001101110112221122112222222111111122212222122211122111112121111222112112212122211111111111111111111111", "positions_angstrom": [[5.513, 0.102, 5.563], [9.794, 0.868, 10.018], [1.362, 8.162, 13.784], [6.416, 6.702, 9.954], [1.048, 9.253, 6.326], [4.401, 6.578, 8.451], [4.303, 3.71, 9.659], [0.268, 1.223, 5.522], [6.122, 9.943, 12.883], [9.171, 1.807, 7.508], [7.974, 6.078, 5.394], [4.574, 2.473, 12.308], [6.774, 4.021, 6.372], [9.333, 6.546, 8.135], [8.57, 10.337, 12.028], [2.059, 8.61, 8.64], [9.548, 6.662, 9.733], [5.366, 3.629, 8.454], [0.191, 6.408, 12.385], [2.837, 3.448, 9.013], [5.226, 7.605, 9.332], [8.251, 4.642, 6.172], [4.127, 5.074, 10.546], [8.362, 5.538, 11.598], [5.775, 2.191, 13.281], [6.03, 10.327, 8.577], [4.247, 4.987, 6.409], [6.552, 10.341, 10.155], [10.263, 1.562, 8.66], [2.648, 8.882, 10.115], [8.074, 7.434, 7.581], [4.642, 2.486, 6.154], [9.298, 1.867, 5.888], [9.106, 3.44, 5.45], [0.694, 0.442, 12.237], [2.879, 0.58, 6.062], [7.066, 9.735, 11.645], [1.614, 7.264, 12.485], [4.71, 0.629, 8.036], [7.489, 8.835, 5.467], [1.698, 2.463, 11.038], [4.408, 0.924, 6.446], [1.673, 8.084, 11.118], [2.089, 1.01, 11.615], [7.22, 0.104, 7.523], [4.234, 5.398, 12.139], [5.75, 8.758, 8.34], [9.016, 5.047, 7.561], [2.831, 7.26, 6.506], [3.334, 1.389, 12.622], [2.634, -0.05, 10.517], [1.318, 0.357, 6.442], [1.547, 7.996, 7.233], [1.411, 3.528, 9.871], [3.012, 6.384, 12.638], [0.697, 4.833, 10.569], [7.268, 7.373, 6.147], [4.265, 6.544, 6.829], [7.476, 8.091, 11.742], [5.257, 3.793, 6.841], [1.049, 0.831, 7.979], [7.037, 6.573, 11.445], [5.643, 7.14, 6.187], [7.098, 10.354, 5.911], [4.789, 2.566, 10.71], [4.162, 8.3, 10.356], [0.276, 7.023, 7.515], [9.693, 0.972, 11.67], [5.794, 5.933, 12.338], [0.242, 3.077, 8.905], [8.124, 0.929, 5.25], [9.945, 5.792, 11.046], [3.994, 4.56, 17.696], [0.533, 1.742, 22.834], [0.534, 6.996, 22.832], [5.786, 2.895, 23.255], [5.2, 6.429, 15.031], [5.78, 3.3, 17.862], [9.287, 8.146, 23.256], [9.284, 9.581, 21.728], [2.305, 3.375, 17.789], [9.313, 1.876, 19.333], [2.278, 8.144, 23.258], [7.533, 6.998, 22.837], [7.533, 0.492, 21.247], [4.032, 0.492, 21.245], [2.283, 4.33, 21.735], [5.784, 8.146, 23.264], [9.284, 5.704, 23.205], [5.775, 1.84, 19.352], [5.872, 9.877, 19.596], [9.351, 9.827, 19.504], [5.852, 8.633, 17.98], [0.801, 9.512, 15.236], [7.56, 0.75, 19.107], [0.633, 9.779, 17.511], [7.537, 3.218, 21.44], [4.033, 5.743, 21.25], [0.536, 5.735, 21.252], [2.409, 7.178, 19.241], [0.535, 3.209, 21.443], [4.033, 6.994, 22.836], [5.78, 0.454, 23.202], [2.282, 9.579, 21.727], [0.426, 1.97, 17.448], [0.533, 8.459, 21.434], [2.286, 5.702, 23.206], [5.785, 4.335, 21.731], [7.37, 7.223, 17.355], [4.017, 0.748, 19.134], [9.88, 0.545, 15.079], [5.783, 9.583, 21.732], [9.287, 4.333, 21.734], [7.527, 6.004, 19.16], [5.818, 4.582, 19.539], [9.583, 8.396, 15.737], [0.541, 5.956, 19.145], [7.587, 9.818, 17.603], [2.281, 2.891, 23.263], [0.508, 4.61, 17.65], [4.034, 3.217, 21.446], [3.927, 9.641, 17.952], [2.118, 9.814, 19.592], [4.08, 5.954, 19.14], [4.351, 7.181, 17.415], [9.282, 0.452, 23.2], [4.034, 8.466, 21.447], [0.533, 0.485, 21.248], [7.52, 2.136, 17.559], [9.263, 4.592, 19.557], [7.532, 5.744, 21.252], [1.982, 3.253, 15.784], [0.511, 0.668, 19.117], [9.284, 2.894, 23.26], [5.782, 5.704, 23.205], [4.105, 2.047, 17.475], [7.534, 1.748, 22.83], [9.299, 8.51, 17.773], [7.532, 8.466, 21.446], [2.282, 0.449, 23.199], [4.032, 1.744, 22.831], [9.231, 3.308, 17.817], [2.26, 4.646, 19.576], [2.249, 1.859, 19.221], [6.683, 5.602, 15.913], [10.404, 5.9, 15.408], [0.467, 2.006, 15.571], [2.207, 8.598, 18.03], [3.957, 1.913, 15.07], [9.212, 7.121, 19.275], [0.568, 7.304, 17.633], [7.581, 4.71, 17.587], [3.986, 3.953, 12.843], [5.804, 7.15, 19.441], [4.252, 7.784, 15.69], [7.649, 9.793, 14.744], [8.005, 5.643, 14.82], [7.805, 3.409, 13.68], [2.448, 8.434, 16.098], [9.601, 3.338, 15.694], [1.876, 0.681, 15.21], [5.496, 9.027, 15.896], [9.351, 2.384, 12.274], [5.998, 3.879, 15.848]]}, "run_times": ["melt and quench of 2 cells with the learned potential PET-MAD, 64 runs (164 atoms): 2,207 to 5,026 s each on 4 vCPUs (AMD EPYC, Intel Xeon).", "r²SCAN relaxation, 128 runs (164 atoms): 118 to 1,129 s each on 16 vCPUs (AMD EPYC, Intel Xeon).", "HSE06 single point, 4 runs (164 atoms): 443 to 894 s each on 16 vCPUs (AMD EPYC, Intel Xeon)."]}